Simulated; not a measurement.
{"formula": "Ca3(PO4)2", "space_group": "R-3m", "property": "point defect", "of": {"defect": "interstitial Li"}, "method": {"name": "r²SCAN supercell at one k-point, searched from several starting structures in PBEsol, corrected for its size, and set against HSE06's band edges", "program": "VASP 6.6.1, with our DFT code for the band edges and the permittivity, and pydefect 0.10.1 for the correction"}, "notes": ["Charges from +1 to −3 were calculated, in a supercell of 78 atoms whose images lie 10.1 Å apart. There, at one mean-value k-point, away from Γ, VASP relaxed twelve defect structures with PBEsol, and then, with r²SCAN, the best at each charge that the defect held. A relaxation stops, often at its first step in the second functional, once it is predicted to gain under 4 meV more in the first or 8 meV in the second, and that gain is counted. One that runs out of steps may have up to 50 meV left. The size correction (after Kumagai and Oba) uses a static permittivity of 9 to 35 by axis.", "The remaining notes are on the crystal's structure and ground state.", "The measured crystal that matches it was made under high pressure, and may be only metastable at normal pressure.", "A real form can lie above another if it is made at high pressure or temperature. DFT can also misrank two forms, as r²SCAN puts rutile above anatase, and hcp Co above bcc.", "The gap in r²SCAN is typically 20 to 30% too narrow, by our tests."], "caution": "Some of these results are doubtful; see the notes after them.", "structure": {"cell": {"a": 5.245, "c": 18.638}, "sites": [["Ca", "3a", 0, 0, 0], ["Ca", "6c", 0, 0, 0.2032], ["P", "6c", 0, 0, 0.4051], ["O", "6c", 0, 0, 0.3233], ["O", "18h", 0.1602, 0.8398, 0.567]], "relaxed_in": "r²SCAN", "starting_structure": "a measured one from the Crystallography Open Database"}, "values": {"host_band_gap_eV": 7.48, "stable_charges": [1], "further_charges_may_be_stable": true, "transition_levels": [], "formation_energy_with_fermi_level_at_valence_band_top_eV": {"+1": -1.31}, "formation_energy_with_fermi_level_in_mid_gap_eV": 2.43, "growth_for_these_energies": {"favours_the_defect": "most", "chemical_potentials_from_elements_at_0_K_eV": {"Li": -1.63}, "in_equilibrium_with": ["solid Ca₁₀O(PO₄)₆ from the Materials Project", "solid CaP₇ (structure by analogy)", "solid LiCaPO₄ from the Materials Project"]}}, "ground_state": {"method": "r²SCAN", "program": "our DFT code", "energy_above_hull_meV_per_atom": 15, "magnetic_order": "none"}, "notes_on_the_results": {"notes": ["Aligned by the mean electrostatic potential, HSE06's valence-band top lies 0.82 eV below r²SCAN's, and its conduction-band bottom 0.34 eV above r²SCAN's, whose gap is 6.32 eV with the supercell's settings. Unless it is said below, a deep level stays put while those edges move, so its depth changes by that edge's shift.", "At a charge of +1, it has 6 O at 1.90 to 2.05 Å and 2 P at 2.02 Å. At a charge of −1, it has 5 O at 1.80 to 2.05 Å and 1 P at 2.16 Å, and one O atom has moved 1.0 Å off its site. At a charge of −2, with one unpaired electron and 45% of the atoms' spin on one P, it has 3 O at 1.76 to 1.83 Å, and one P atom has moved 1.3 Å away from it. At a charge of −3, with two unpaired electrons and 49% of the atoms' spin on one P, it has 4 O at 1.81 to 2.21 Å, and one P atom has moved 1.1 Å away from it.", "From its element at 0 K, whatever else that would form, it costs 1.63 eV less.", "The following capture's numbers are only for information, and aren't settled, since the energy of one of its two charges isn't. At a charge of −2 the defect can capture a hole from the valence-band top, which frees 6.27 eV. The atoms then move, by 15.5 amu^½ Å in mass-weighted distance, and give 2.61 eV to phonons, so the emission peaks at 3.66 eV. Of that relaxation, 0.59 eV is the correction for the cell's size, mostly for the ions' polarisation beyond it. The motion and its forces are only those within the cell. By the forces that set off that motion, the phonons' mean energy is 47 meV, and so the Huang–Rhys factor is 55. That makes the band 0.83 eV wide at half its height in the cold, and 0.97 eV at 300 K. The two states' parabolas cross 1.3 eV up, which is the classical barrier to capture without light. Any error in HSE06's gap passes into these energies.", "At a charge of −1 or −2 or −3 the defect has more electrons than its kind usually holds. The extra electrons may be trapped on the host's atoms beside it, and no run shows whether they would be lower if trapped far away.", "A charge more negative than 0 would be unusual for this defect, and isn't counted. Whether a charge more negative than +1 is stable isn't known, since that turns on an energy that this method can't give.", "These numbers aren't settled, and are only for information. With the Fermi level at the valence-band top, the formation energy came out at 5.05 eV at a charge of 0, 9.56 eV at −1, 15.83 eV at −2 and 22.58 eV at −3. Counted from the valence-band top, the runs put the level (+1/−1) at 5.43 eV, the level (−1/−2) at 6.27 eV and the level (−2/−3) at 6.75 eV.", "O₂ is taken as no richer than at 1000 K and 1 bar, and all else is at 0 K. With the Fermi level less than 1.31 eV above the valence-band top its energy is below zero, so it would form until it had pushed the Fermi level back.", "Each charge's spin was chosen at a k-point that splits degenerate levels, and in PBEsol unless another came close there, so a higher one may be the true one. Only its likeliest places were calculated, so a lower one may have been missed. Only the nearest neighbours are listed, so longer bonds may be left out. HSE06 often makes so wide a gap too narrow, by a few tenths of an eV or, in the widest, by over 2 eV, so levels may lie further from one edge or both than is given, and one just inside the true gap may be missed. The edges' error also passes into the formation energies of charged states, and of those with a shallow or localised carrier.", "The remaining notes are on the crystal's structure and ground state.", "The crystal lies 15 meV per atom above another structure of this formula, one from the Materials Project in space group R3."], "on_the_method": {"known_error": "This sort of defect wasn't checked systematically, but donors' levels deeper than 0.1 eV were 0.4 eV from measured ones on average, and anion vacancies' 0.6 eV; formation energies were 0.5 eV off for Schottky and Frenkel pairs, nearly all in halides, and a like calculation of neutral oxygen vacancies was 0.8 eV off."}}, "run_times": {"this_property": ["Our DFT code, r²SCAN single point (13 atoms, 108 k-points): 6 s on 4 vCPUs (Intel Xeon).", "Our DFT code, HSE06 single point with band energies (13 atoms, 36 k-points, bands at 1 k-point): 14 s on 16 vCPUs (AMD EPYC).", "Our DFT code, r²SCAN single point with band energies (13 atoms, 196 k-points, bands at 4 k-points): 7 s on 4 vCPUs (Intel Xeon).", "Our DFT code, r²SCAN DFPT Γ-point phonons, permittivity and Born charges with their ground state (13 atoms, 108 k-points, further k-points of its own for the field's response): 18 s on 16 vCPUs (AMD EPYC).", "pydefect, finite-size charge corrections, 16 runs: 2 to 4 s each on 4 vCPUs, summing to 40 s.", "Its runs, timed or not, include those on the perfect crystal, and any on an element, but not those behind its hull of competing phases."]}}